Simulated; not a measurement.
{"stack_from_the_bottom_up": "Mo(110) | about 7.5 Cl atoms per nm² | W(110)", "subject": "The electrical resistance and the adhesion of a join that holds foreign atoms, such as an etch, a precursor or the air leaves, as at the floor of a via in a chip's wiring.", "series": ["Mo(110) | about 7.5 Cl atoms per nm² | another conductor (what changes is that conductor, and with it the match of the lattices)", "W(110) | about 7.5 Cl atoms per nm² | another conductor (what changes is that conductor, and with it the match of the lattices)", "About 7.5 foreign atoms per nm² between Mo(110) and W(110) (what changes is their element)"], "method": {"structure": "Plane-wave PAW r²SCAN in our DFT code, at 0 K, with a smooth cutoff centred on 450 eV and no spin–orbit coupling. The slab has 88 atoms and 56 Å², with vacuum beyond it and a dipole correction. Its crystals share one plane lattice, at which each bulk was relaxed along the normal. Each lead's outer planes keep that bulk's spacing, and the upper ones move as one block. The rest was relaxed with 14 k-points in the plane and 0.2 eV of Gaussian smearing, without spin.", "search": "The learned potentials PET-MAD-XS and PET-MAD proposed forms, in 3,690 relaxations and short anneals. Those varied each crystal's translation and twin, the foreign atoms' places, and the number of each lead's atoms at its face (by whole formula units), which come from or go to its bulk. The first, independent searches ended 0.08, 0.27, 0.39 and 0.42 J/m² over PET-MAD's lowest, and others went on from their forms, so a lower one may well exist. r²SCAN relaxed 12 forms, and the lowest that kept both leads' crystals whole is given. The faces, their orientation and the repeat were chosen, and the foreign atoms were kept at the join and from forming a gas's molecules, so their loss wasn't tried.", "resistance": "Landauer transmission at zero bias between two semi-infinite perfect crystals, from plane-wave PAW DFT in our DFT code, in r²SCAN, PBEsol, LAK (the meta-GGA of Lebeda, Aschebrock and Kümmel) and PBEsol+SOC (with spin–orbit coupling), all on one structure. The junction's potential comes from a slab of 168 atoms, with about 15 Å or more of each crystal, k-points that span 38 Å or more, a Gaussian smearing of 0.1 eV and no search for lower electronic states. Each crystal's potential comes from a bulk run of its own. The plane waves fade out smoothly around 450 eV in r²SCAN, 390 eV in PBEsol, 570 eV in LAK and 390 eV in PBEsol+SOC. The conductance per area, G, is averaged over the electrons' energies at 300 K, with the atoms at rest, and is summed over 100 inequivalent k-points in r²SCAN, on a fixed mesh of 14×14. With G₁ and G₂ the perfect crystals' ballistic conductances, the specific resistance is 1/G − (1/G₁ + 1/G₂)/2, a formula that takes the arriving electrons' directions to be randomised. 1 fΩ m² is 10⁻¹⁵ Ω m².", "adhesion": "The work of separation is the least that was found for a cut at the join, with the foreign atoms free to take any place on either face, so a fast crack may need more. The leads' atoms only relax after each such move, though that can rebuild a face. None comes from or goes to the bulk on parting, so the faces keep any vacancies of the join. The potentials relaxed 758 partings, and r²SCAN their best 6. Those came from two independent searches, whose works differed by 0.03 J/m² (1.9%). They tried other places for the foreign atoms only in cuts that ran among them or within about a plane of the nearest, though then from any depth, and only relaxed the other cuts. Since that had left out the cut between the two conductors, two more searches tried other places there too, in 870 partings. r²SCAN relaxed 6 of those, and none was over 0.01 J/m² lower. Each half keeps the stack's plane lattice, and was shaken and relaxed by r²SCAN, with no other search for reconstructions. The energies are single points with 32 k-points and 0.15 eV of smearing, extrapolated to none, each with a search for lower electronic states, which tries other magnetic orders in r²SCAN only. PBEsol and RPBE use r²SCAN's structures, scaled evenly to their own mean volume of the two leads."}, "checks_and_errors": {"resistance": "This method missed its lab check. On sharp joins of 27 pairs of elemental metals, the main method differed from the resistances measured in cold, mostly sputtered multilayers by a factor of 1.8 on average, with 16 too high, and several off by over threefold. A magnet counted by a quarter of the sum of its two spins' resistances. Without the 4 pairs that mix most in those samples the mean factor was 1.6. Where two pairs' measurements differ by over 75%, it ordered them rightly 83% of the time. Through a layer of h-BN it was many orders of magnitude under the one measurement, whose transferred sheet may not have been in clean contact. We found no usable measurement for a conducting liner, a residue or a compound's join. As a second code, SIESTA with TBtrans repeated 88 of our smaller junctions in PBEsol, on the same structures and by the same formula. Of those, 53 had a liner or residue, and 81 were drawn at random. It gave no result on 2 more. It hadn't finished 2 more. Our DFT code's whole resistance differed from SIESTA's by a median 1.9%, and by at most 17%.", "adhesion": "Works of adhesion missed our lab check, on 12 similar pairs, nearly all with Cu. Clean cells at 0 K differed from the measurements, most of which were made hot, by 99% of their size on average (10 too high).", "our_tests_of_these_stacks": "In 12 stacks, longer leads with refined k-points moved the resistance by under 4%, but by 9% through graphene. In eight, denser k-points moved the work by under 1%. The structure is far less sure. Nearly tied forms have differed twofold in resistance. In ten such joins a repeat of 1.6 to 2 times the area, with nearly the same amount, changed the resistance by a median 11% and by up to 33%. It changed the work by a median 11% and by up to 43%, except that the weakest join's doubled. Those changes include any misses of the searches. In 12 drawn at random, a search of twice the effort from another seed ended over 0.01 J/m² lower twice and higher twice, by up to 0.09 J/m² (about 4% of a typical work). ", "limits": "A join with foreign atoms is in the lowest form that was found with the conductors' faces free to rearrange, and not as a process would leave it. Leads of one conductor are aligned or twinned, so their clean join has no ordinary grain boundary and little or no resistance, whereas two conductors' has its own. The repeat is too small for wide islands. Semilocal functionals can make an oxide or a halide conduct too well."}, "layers_in_r²SCAN": {"lower Mo": {"crystal": "bcc", "surface_cells": 8, "principal_strains_in_the_plane_percent": [0.3, 0.3], "strain_along_the_normal_percent": -0.3}, "Cl": {"atoms": {"Cl": 4}, "atoms_per_nm2": 7.1, "range_of_their_heights_A": 0.03}, "upper W": {"crystal": "bcc", "surface_cells": 8, "principal_strains_in_the_plane_percent": [-0.3, -0.3], "strain_along_the_normal_percent": 0.2, "least_angle_between_its_closest_rows_and_those_of_the_crystal_below_deg": 0}, "atoms_added_to_the_lower_and_the_upper_lead's_perfect_face": [3, 1]}, "resistance": {"by_method": {"r²SCAN": {"specific_resistance_fOhm_m2": 1.9, "conductance_per_fOhm_m2": 0.3385, "perfect_crystal's_ballistic_conductance_per_fOhm_m2": {"lower Mo": 1.15, "upper W": 0.807}, "percent_of_channels_reflected": {"lower Mo": 70.7, "upper W": 58.0}, "percent_that_must_reflect_for_want_of_a_channel_at_the_same_wavevector_of_this_cell": {"lower Mo": 31.0, "upper W": 1.0}, "change_in_the_resistance_on_every_other_k_point_percent": 1.9}, "PBEsol": {"specific_resistance_fOhm_m2": 1.7, "conductance_per_fOhm_m2": 0.3727, "perfect_crystal's_ballistic_conductance_per_fOhm_m2": {"lower Mo": 1.19, "upper W": 0.888}, "percent_of_channels_reflected": {"lower Mo": 68.7, "upper W": 58.0}, "percent_that_must_reflect_for_want_of_a_channel_at_the_same_wavevector_of_this_cell": {"lower Mo": 27.0, "upper W": 2.0}, "change_in_the_resistance_on_every_other_k_point_percent": 0.5}, "LAK": {"specific_resistance_fOhm_m2": 2.19, "conductance_per_fOhm_m2": 0.2982, "perfect_crystal's_ballistic_conductance_per_fOhm_m2": {"lower Mo": 1.11, "upper W": 0.7}, "percent_of_channels_reflected": {"lower Mo": 73.2, "upper W": 57.4}, "percent_that_must_reflect_for_want_of_a_channel_at_the_same_wavevector_of_this_cell": {"lower Mo": 38.0, "upper W": 1.0}, "change_in_the_resistance_on_every_other_k_point_percent": 2.4}, "PBEsol+SOC": {"specific_resistance_fOhm_m2": 1.85, "conductance_per_fOhm_m2": 0.3396, "perfect_crystal's_ballistic_conductance_per_fOhm_m2": {"lower Mo": 1.17, "upper W": 0.753}, "percent_of_channels_reflected": {"lower Mo": 71.0, "upper W": 54.9}, "percent_that_must_reflect_for_want_of_a_channel_at_the_same_wavevector_of_this_cell": {"lower Mo": 36.0, "upper W": 0.0}, "change_in_the_resistance_on_every_other_k_point_percent": 1.9}}, "range_across_methods_as_percent_of_their_mean": 25.7, "what_it_adds_to_a_via_of_10_by_10_nm_in_r²SCAN_ohm": 19.0}, "adhesion": {"the weakest cut": {"work_of_separation_J_m2": {"r²SCAN": 1.43, "PBEsol": 1.9, "RPBE": 0.79}, "Cl_atoms_on_each_half": {"lower": 1, "upper": 3}, "outer_layers_of_each_relaxed_half_ending_at_its_face": {"lower": "8 Mo / 8 Mo / 1 Cl", "upper": "7 Mo + 1 W / 4 Mo / 1 Cl / 2 Cl"}, "work_functions_of_the_parted_faces_in_r²SCAN_eV": {"lower half": 4.51, "upper half": 4.9}}}, "other_low_forms": [{"r²SCAN_energy_over_the_given_form_J_m2": 0.011, "atoms_added_to_the_lower_and_the_upper_lead's_perfect_face": [4, 0], "r²SCAN_specific_resistance_fOhm_m2": 1.5}, {"r²SCAN_energy_over_the_given_form_J_m2": 0.016, "r²SCAN_specific_resistance_fOhm_m2": 1.53}], "with_copper_for_comparison": {"Cu(111) | about 7.5 Cl atoms per nm² | Cu(111)": {"specific_resistance_fOhm_m2": {"r²SCAN": 3.69, "PBEsol": 2.92, "LAK": 4.34}, "work_of_separation_J_m2": {"r²SCAN": 0.26, "PBEsol": 0.26}}}, "bonds_and_charges_in_r²SCAN": {"Cl": {"its_atoms": {"Cl": {"atoms": 4, "mean_bader_charge_e": -0.74}}, "their_neighbours": {"Cl-Cl": {"shortest_A": 2.81}, "Cl-Mo": {"shortest_A": 2.37, "within_2.96_A": {"for_each_atom": 4.8, "mean_A": 2.62}}}, "the_leads'_atoms_within_its_range_of_heights": {"Mo": {"atoms": 2, "mean_bader_charge_e": 0.24}}, "the_leads'_atoms_that_it_touches_beyond_that_range": {"Mo": {"atoms": 12, "mean_bader_charge_e": 0.15}}}, "the leads' deeper relaxed planes": {"lower Mo": {"Mo": {"atoms": 11, "mean_bader_charge_e": 0.05}}, "upper W": {"W": {"atoms": 16, "mean_bader_charge_e": 0.01}}}, "net_bader_charge_e_per_nm2": {"Cl": -5.2}}, "notes": ["From the bottom up, the repeat's layers of atoms around the Cl are 8 Mo / 4 Cl + 4 Mo / 7 Mo + 1 W, with 2.3 and 2.3 Å between their mean heights. The plane there that the fewest bonds between the leads' atoms cross has 46% as many as in the lower crystal, counting a bond as fading from 2.82 to 3.15 Å."], "structure": {"about": "The relaxed slab. Its first 16 atoms and its next 16 are perfect crystal, which the lower and the upper lead continue.", "cell_A": [[7.7401, 0.0, 0.0], [2.58, 7.2974, 0.0], [0.0, 0.0, 36.0]], "atoms_A": [["Mo", 5.16, 3.649, 8.722], ["Mo", 5.16, 6.385, 8.722], ["Mo", 2.58, 1.824, 8.722], ["Mo", 2.58, 4.561, 8.722], ["Mo", 0.0, 0.0, 8.722], ["Mo", 7.74, 2.737, 8.722], ["Mo", 7.74, 5.473, 8.722], ["Mo", 5.16, 0.912, 8.722], ["Mo", 6.45, 4.561, 6.5], ["Mo", 3.87, 0.0, 6.5], ["Mo", 3.87, 2.737, 6.5], ["Mo", 3.87, 5.473, 6.5], ["Mo", 1.29, 0.912, 6.5], ["Mo", 1.29, 3.649, 6.5], ["Mo", 9.03, 6.385, 6.5], ["Mo", 6.45, 1.824, 6.5], ["W", 5.143, 3.626, 26.748], ["W", 5.143, 0.89, 26.748], ["W", 7.723, 5.451, 26.748], ["W", 7.723, 2.714, 26.748], ["W", 10.303, 7.275, 26.748], ["W", 2.563, 4.538, 26.748], ["W", 2.563, 1.802, 26.748], ["W", 5.143, 6.363, 26.748], ["W", 6.433, 4.538, 28.994], ["W", 6.433, 1.802, 28.994], ["W", 9.013, 6.363, 28.994], ["W", 9.013, 3.626, 28.994], ["W", 1.273, 0.89, 28.994], ["W", 3.853, 5.451, 28.994], ["W", 3.853, 2.714, 28.994], ["W", 6.433, 7.275, 28.994], ["Mo", 5.173, 3.648, 17.847], ["Mo", 6.474, 7.107, 15.472], ["Mo", 7.732, 2.76, 17.82], ["Mo", 2.587, 4.594, 17.779], ["Mo", 6.399, 4.52, 15.475], ["Mo", 5.202, 0.894, 17.782], ["Mo", 2.572, 1.817, 13.096], ["Mo", 2.608, 4.613, 13.161], ["Mo", 0.019, 0.015, 13.129], ["Mo", 7.743, 2.786, 13.122], ["Mo", 7.738, 5.467, 13.154], ["Mo", 5.22, 0.921, 13.164], ["Mo", 5.182, 3.663, 13.087], ["Mo", 5.21, 6.37, 13.118], ["Mo", 3.847, 2.72, 10.941], ["Mo", 3.859, 5.474, 10.941], ["Mo", 1.291, 0.914, 10.937], ["Mo", 1.283, 3.65, 10.955], ["Mo", 9.026, 6.382, 10.945], ["Mo", 6.447, 1.814, 10.941], ["Mo", 6.437, 4.55, 10.945], ["Mo", 3.871, -0.007, 10.957], ["W", 1.279, 0.894, 20.017], ["W", 3.85, 5.455, 20.01], ["W", 3.843, 2.706, 20.01], ["W", 6.44, 7.27, 19.996], ["W", 6.428, 4.534, 20.011], ["W", 6.437, 1.797, 20.01], ["W", 9.015, 6.364, 20.012], ["W", 9.011, 3.634, 19.995], ["W", 2.568, 1.806, 22.247], ["W", 5.146, 6.366, 22.253], ["W", 5.147, 3.629, 22.253], ["W", 5.149, 0.895, 22.254], ["W", 7.727, 5.453, 22.253], ["W", 7.727, 2.716, 22.254], ["W", 2.567, 7.278, 22.259], ["W", 2.57, 4.542, 22.254], ["W", 3.853, 2.714, 24.501], ["W", 6.431, 7.274, 24.496], ["W", 6.434, 4.539, 24.498], ["W", 6.432, 1.801, 24.497], ["W", 9.011, 6.36, 24.5], ["W", 9.013, 3.624, 24.496], ["W", 1.272, 0.888, 24.5], ["W", 3.853, 5.449, 24.497], ["Cl", 0.446, 0.299, 15.476], ["Cl", 5.663, 2.046, 15.503], ["Cl", 2.739, 1.928, 15.469], ["Mo", 5.189, 6.356, 17.822], ["Mo", 2.563, 1.803, 17.848], ["Mo", 8.823, 6.233, 15.465], ["W", 7.73, 5.454, 17.776], ["Mo", 0.012, -0.004, 17.814], ["Mo", 8.87, 3.727, 15.468], ["Cl", 3.827, 4.638, 15.469]]}, "run_times": ["r²SCAN relaxation of a bulk crystal, in our DFT code, 2 runs (1 atoms): 4 to 5 s each on 8 vCPUs (AMD EPYC).", "r²SCAN relaxation of the bulk crystals on their common plane lattice, in our DFT code (1 atoms): 41 s on 16 vCPUs (Intel Xeon).", "search for the stack's forms with the learned potentials PET-MAD-XS and PET-MAD, 13 runs (81 to 89 atoms): 842 to 2,807 s each on 16 vCPUs (AMD EPYC).", "r²SCAN relaxation of the stack, in our DFT code, 12 runs (87 to 89 atoms): 432 to 2,643 s each on 16 vCPUs (AMD EPYC, AMD EPYC 9R45, Intel Xeon, Intel Xeon 6975P-C).", "r²SCAN single point of a strained bulk crystal, in our DFT code, 2 runs (1 atoms): 26 to 33 s each on 16 vCPUs (Intel Xeon, Intel Xeon 6975P-C).", "r²SCAN single point, in our DFT code, 5 runs (33 to 88 atoms): 466 to 3,860 s each on 16 vCPUs (AMD EPYC, Intel Xeon, Intel Xeon 6975P-C, Intel Xeon Platinum 8488C).", "search for the weakest cut with the learned potentials PET-MAD-XS and PET-MAD, 4 runs (88 atoms): 195 to 314 s each on 16 vCPUs (AMD EPYC).", "r²SCAN relaxation of one of the parted halves, in our DFT code, 24 runs (33 to 55 atoms): 33 to 255 s each on 16 vCPUs (AMD EPYC, Intel Xeon).", "PBEsol relaxation of a bulk crystal, in our DFT code, 2 runs (1 atoms): 4 to 6 s each on 8 vCPUs (AMD EPYC).", "PBEsol single point, in our DFT code, 3 runs (33 to 88 atoms): 168 to 1,132 s each on 16 vCPUs (AMD EPYC, Intel Xeon).", "RPBE relaxation of a bulk crystal, in our DFT code, 2 runs (1 atoms): 5 to 6 s each on 8 vCPUs (AMD EPYC).", "RPBE single point, in our DFT code, 3 runs (33 to 88 atoms): 276 to 898 s each on 16 vCPUs (Intel Xeon).", "r²SCAN transmission in our DFT code, 3 runs (168 atoms): 82 to 87 s each on one H100.", "PBEsol transmission in our DFT code (168 atoms): 87 s on one H100.", "LAK transmission in our DFT code (168 atoms): 101 s on one H100.", "PBEsol+SOC transmission in our DFT code (168 atoms): 378 s on one H100."]}